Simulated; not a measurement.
{"formula": "Ca3Mg3Zn8", "space_group": "Immm", "property": "electric field gradients and quadrupole couplings", "method": {"name": "r²SCAN", "program": "dft", "known_error": "In our tests on 74 crystals, 83 quadrupole couplings of various elements lay typically 10% from the measured ones, and within 25% four times in five, though small ones can be far off."}, "notes": ["The gradients are for atoms at rest. Vzz is the tensor's principal value of largest size. A coupling is the size of eQVzz/h, for the isotope's tabulated quadrupole moment Q (Stone, IAEA, INDC(NDS)-0833, 2021). A site's number counts its element's sites in the structure's order."], "caution": "Some of these results are doubtful; see the notes after them.", "values": {"sites": {"Ca1": {"Vzz_1e21_V_per_m2": 1.17, "asymmetry": 0.97, "isotope": "43Ca", "quadrupole_coupling_size_MHz": 1.15, "highest_NQR_line_MHz": 0.222}, "Ca2": {"Vzz_1e21_V_per_m2": -0.94, "asymmetry": 0.21, "isotope": "43Ca", "quadrupole_coupling_size_MHz": 0.93, "highest_NQR_line_MHz": 0.198}, "Mg1": {"Vzz_1e21_V_per_m2": -0.56, "asymmetry": 0.5, "isotope": "25Mg", "quadrupole_coupling_size_MHz": 2.68, "highest_NQR_line_MHz": 0.769}, "Mg2": {"Vzz_1e21_V_per_m2": -1.06, "asymmetry": 0.45, "isotope": "25Mg", "quadrupole_coupling_size_MHz": 5.11, "highest_NQR_line_MHz": 1.48}, "Zn1": {"Vzz_1e21_V_per_m2": -3.4, "asymmetry": 0.64, "Vzz_axis": "along a", "isotope": "67Zn", "quadrupole_coupling_size_MHz": 10.0, "highest_NQR_line_MHz": 2.81}, "Zn2": {"Vzz_1e21_V_per_m2": 2.26, "asymmetry": 0.35, "Vzz_axis": "at 59° to its shortest bond (to Zn)", "isotope": "67Zn", "quadrupole_coupling_size_MHz": 6.66, "highest_NQR_line_MHz": 1.95}}}, "structure": {"cell": {"a": 4.501, "b": 9.101, "c": 13.721}, "sites": [["Ca", "2a", 0, 0, 0], ["Ca", "4i", 0, 0, 0.2956], ["Mg", "2d", 0.5, 0, 0.5], ["Mg", "4h", 0, 0.2096, 0.5], ["Zn", "8l", 0, 0.2727, 0.1441], ["Zn", "8l", 0, 0.3596, 0.3294]], "relaxed_in": "r²SCAN", "starting_structure": "a calculated one from the Alexandria database"}, "ground_state": {"method": "r²SCAN", "program": "dft", "energy_above_hull_meV_per_atom": 14, "magnetic_order": "none"}, "notes_on_the_results": {"notes": ["At Zn2, a coarser mesh of k-points changes the gradient by 7%.", "At Ca1, Ca2, Mg1 and Mg2, a coarser mesh of k-points may change the gradient by up to a quarter, or by 0.04 × 10²¹ V/m² where it is small.", "Where the asymmetry is near 1, Vzz's sign and axis say little."]}, "run_times": {"this_property": ["r²SCAN single point with electric field gradients, 2 runs (14 atoms): 12 s (324 k-points) and 22 s (675 k-points) on 16 vCPUs (AMD EPYC)."]}}